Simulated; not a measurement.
{"formula": "Tl3CdMn2Cl9", "space_group": "P-3m1", "property": "relaxed structure and formation energy", "method": {"name": "r²SCAN+U+rVV10 (U = 1.7 eV on Mn)", "program": "our DFT code", "known_error": "On oxides and halides with a U in our tests, it missed measured formation enthalpies by 0.03 eV per atom and volumes by 2% on average. Its competing phases and elements may have used any of our builds. Put on one zero, their energies agreed within 0.13 meV per atom in nine of ten, but about one magnetic run in fifty ended in another state."}, "notes": ["A learned potential took the relaxation's first steps, and DFT finished it. No distortion of lower symmetry was looked for, except any that an order of spins or orbitals brings, so the crystal may be unstable against one.", "The values with spin–orbit coupling rest on a further run, with no atom moved and the spins started along c. All the others leave it out. In our tests on six compounds, our DFT code and VASP differed by 0.01 eV per atom on average in the coupling's effect on the formation energy.", "The hull is built from a list of measured and predicted phases of these elements, in the same method. Most of those were relaxed by a learned potential and then loosely by DFT, which in a few left the potential's cell as it was.", "The energies of the metals with a U, and of O₂, F₂ and Cl₂, each have a shift that is fitted to measured formation enthalpies.", "A label such as Tl1 counts that element's sites, in the structure's order.", "The formation energy is relative to hcp Tl, hcp Cd, Mn's fitted energy and Cl₂'s fitted energy.", "Our list of phases has no other structure of this formula, so none was compared.", "In our tests on five chlorides and bromides, the gap in r²SCAN with a U was up to 1.5 eV too narrow.", "r²SCAN+U+rVV10 can choose the wrong magnetic order, or give one to a crystal that really has none."], "structure": {"cell": {"a": 7.129, "c": 8.734}, "sites": [["Tl", "1a", 0, 0, 0], ["Tl", "2d", "1/3", "2/3", 0.3359], ["Cd", "1b", 0, 0, 0.5], ["Mn", "2d", "1/3", "2/3", 0.839], ["Cl", "3e", 0.5, 0, 0], ["Cl", "6i", 0.1698, 0.8302, 0.6714]], "relaxed_in": "r²SCAN+U+rVV10 (U = 1.7 eV on Mn)", "before_relaxation": {"source": "a calculated one from the Alexandria database", "space_group": "P-3m1", "cell": {"a": 7.232, "c": 8.875}, "sites": [["Tl", "1a", 0, 0, 0], ["Tl", "2d", "1/3", "2/3", 0.326], ["Cd", "1b", 0, 0, 0.5], ["Mn", "2d", "1/3", "2/3", 0.837], ["Cl", "3e", 0.5, 0, 0], ["Cl", "6i", 0.1704, 0.8296, 0.6737]]}}, "values": {"formation_energy_eV_per_atom": -1.395, "energy_above_hull_meV_per_atom": 30, "band_gap_eV": 3.5, "gap_is_direct": false, "least_direct_gap_eV": 3.53, "density_g_per_cm3": 4.99, "volume_Å3_per_atom": 25.63, "magnetic_order": "antiferromagnetic", "kind_of_order_is_decided_in_this_method": true, "net_moment_μB_per_formula_unit": 0.0, "formation_energy_with_spin_orbit_eV_per_atom": -1.354, "band_gap_with_spin_orbit_eV": 3.51, "dimensions_of_bonding": 3, "is_polar": false, "nearest_neighbours_Å": {"Mn–Cl": 2.49, "Cd–Cl": 2.58, "Tl–Cl": 3.55}, "neighbours": {"Tl1": "12 Cl (6 at 3.55 and 6 at 3.56 Å) [TlCl₁₂ cuboctahedron]", "Tl2": "12 Cl (3 at 3.56, 6 at 3.57 and 3 at 3.58 Å) [TlCl₁₂ cuboctahedron]", "Cd": "6 Cl at 2.58 Å [CdCl₆ octahedron]", "Mn": "6 Cl at 2.49 Å [MnCl₆ octahedron]", "Cl1": "2 Mn at 2.49 Å (180° apart) and 4 Tl (2 at 3.56 and 2 at 3.58 Å)", "Cl2": "1 Mn at 2.49 Å, 1 Cd at 2.58 Å (Mn–Cl–Cd 180°) and 4 Tl (1 at 3.55, 1 at 3.56 and 2 at 3.57 Å)"}, "lowest_mixture_of_other_formulas": [{"formula": "TlMnCl3", "space_group": "Pnma", "share_of_atoms": 0.667, "formation_energy_eV_per_atom": -1.48, "structure_is_from": "the Materials Project"}, {"formula": "TlCdCl3", "space_group": "Pnma", "share_of_atoms": 0.333, "formation_energy_eV_per_atom": -1.313, "structure_is_from": "the Materials Project"}], "energy_above_that_mixture_meV_per_atom": 30}, "notes_on_the_results": {"notes": ["Through its 12 Cl, Tl1 shares faces with 6 Tl, 2 Cd and 6 Mn, and corners with 12 Tl. Through its 12 Cl, Tl2 shares faces with 6 Tl, 3 Cd and 5 Mn, and corners with 12 Tl. Through its 6 Cl, Cd shares faces with 8 Tl, and corners with 6 Mn. Through its 6 Cl, Mn shares faces with 8 Tl, and corners with 3 Cd and 3 Mn (Mn–Cl–Mn 180°).", "Occupations of the d shells' natural orbitals, out of 1 for each spin, with U = 1.7 eV on Mn: Mn, majority 1.00 × 3, 0.99 × 2 and minority 0.10 × 2, 0.03 × 3.", "The band gap is indirect, from L to Γ. The least direct gap lies at Γ."]}, "run_times": {"relaxation_and_ground_state": ["The learned potential PET-OMat, first guess at the structure, which DFT may not use (15 atoms): 8 s on 4 vCPUs (AMD EPYC).", "Our DFT code, r²SCAN+U+rVV10 single point, 4 runs (15 atoms, spin-polarised): from 21 s (36 k-points, light settings) to 36 s (48 k-points, light settings) on 4 vCPUs (Intel Xeon), summing to 1.8 min.", "Our DFT code, r²SCAN+U+rVV10 single point, 6 runs (30 atoms, spin-polarised, light settings): from 9 s (18 k-points) to 20 s (24 k-points) on 16 vCPUs (Intel Xeon), summing to 87 s.", "Our DFT code, r²SCAN+U+rVV10 relaxation, 3 runs (15 atoms, spin-polarised): from 12 s (36 k-points, 6 steps) to 27 s (135 k-points, 4 steps) on 16 vCPUs, summing to 54 s.", "Our DFT code, r²SCAN+U+rVV10 single point with band energies, 2 runs (15 atoms, 135 k-points, spin-polarised): 26 s (bands at 12 k-points) and 30 s (bands at 25 k-points) on 16 vCPUs (Intel Xeon).", "Our DFT code, r²SCAN+U+rVV10 single point with band energies (15 atoms, 18 k-points, bands at 7 k-points, spin-polarised): 28 s on 4 vCPUs (Intel Xeon).", "Our DFT code, r²SCAN+U+rVV10+SOC single point with band energies (15 atoms, 18 k-points, bands at 7 k-points): 25 s on 16 vCPUs (Intel Xeon).", "Together these used 69 vCPU-minutes."]}}